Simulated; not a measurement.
{"formula": "Fr4CdBi2", "space_group": "R-3m", "property": "refractive index and optical absorption", "method": {"name": "r²SCAN with spin–orbit coupling, by independent particles, with the shift that would give HSE06's gap without the coupling, and without excitons, local fields or phonons", "program": "dft", "known_error": "In our tests it missed 15 measured gaps of compounds of Tl, Pb or Bi by 0.4 eV on average, mostly too low, and eight refractive indices were 4% too high."}, "notes": ["Each transition is smeared by 0.1 eV, which limits how well an onset is placed.", "The remaining notes are on the crystal's structure and ground state.", "Nearly all the compounds of Fr from which the hull is built are copies of like elements' compounds, so a missing competing phase is likelier than usual.", "The ground state's two gaps alone don't show whether spin–orbit coupling has inverted the bands.", "Without spin–orbit coupling, the gap in r²SCAN+rVV10 of a compound of Pb, Bi or Po can be far wider than the real one, as it is in PbTe and Bi₂Te₃.", "With spin–orbit coupling a gap in r²SCAN+rVV10 is usually too narrow, unless the bands are inverted, so it needn't be nearer the real one than the gap without."], "structure": {"cell": {"a": 6.665, "c": 31.821}, "sites": [["Fr", "6c", 0, 0, 0.2082], ["Fr", "6c", 0, 0, 0.3747], ["Cd", "3a", 0, 0, 0], ["Bi", "6c", 0, 0, 0.0858]], "relaxed_in": "r²SCAN+rVV10", "starting_structure": "a guess, made by putting other elements into another crystal's structure, with its cell estimated from like compounds, by learned potentials and a fit to DFT's volumes"}, "values": {"refractive_index_at_long_wavelengths": 2.67, "electronic_permittivity": 7.15, "refractive_index_at_589_nm": 3.18, "refractive_index_at_589_nm_by_polarisation": {"across c": 2.77, "along c": 3.9}, "birefringence_at_long_wavelengths": 0.501, "birefringence_at_589_nm": 1.135, "abbe_number": null, "onset_of_direct_absorption_at_1_per_μm_eV": 1.05, "onset_above_band_gap_eV": 0.63, "onset_of_direct_absorption_at_10_per_μm_eV": 1.6, "direct_absorption_at_589_nm_per_μm": 22, "efficiency_of_an_ideal_solar_cell_0.5_μm_thick_by_direct_absorption_percent": 6.9}, "ground_state": {"method": "r²SCAN+rVV10", "program": "dft", "energy_above_hull_meV_per_atom": 0, "magnetic_order": "none"}, "notes_on_the_results": {"notes": ["Every transition is moved up by 0.15 eV, which without the coupling would make the least direct gap 0.85 eV, as in HSE06. The coupling narrows r²SCAN's least direct gap by 0.43 eV, to 0.27 eV, which the shift makes 0.42 eV. It narrows r²SCAN's band gap by 0.16 eV, and the same change turns the 0.57 eV in HSE06 into 0.41 eV.", "Direct absorption that is under 1 per μm, but can still matter in a thick piece, begins at the least direct gap of 0.42 eV.", "Some polarisation reaches 1 per μm at 1.01 eV, and at 1.24 eV all of them do, a spread of 0.23 eV. By axis, it is first reached at 1.01 eV across c and 1.24 eV along c.", "Up to 7 eV, the mean ε₂, smoothed by 0.1 eV, has peaks of 9.4 at 2.4 eV and 3.7 at 5.4 eV.", "Light of 589 nm lies above the direct gap, so the index there is the real part of a complex one, which we haven't tested and which can change fast with the wavelength. The mean index doesn't rise from 656 nm to 486, where it is 3.16 and 2.65, so it has no Abbe number.", "Sunlight (AM1.5G) offers 66.9 mA/cm² above the band gap of 0.41 eV, of which a film 500 nm thick on a mirror, with no reflection at its front, absorbs 47.0. With only the radiative loss of a perfect absorber with that gap, a film's efficiency would be 6.9%.", "Without the coupling, by the same functional and shift, absorption would reach 1 per μm at 1.37 eV, which is 0.80 eV above its band gap of 0.57 eV; the spread between polarisations would be 0.35 eV; at 589 nm the absorption would be 14 per μm and the index 3.60; a film's efficiency would be 9.3%."]}, "run_times": {"this_property": ["r²SCAN single point, 2 runs (7 atoms): 14 s (36 k-points) and 25 s (108 k-points) on 4 vCPUs (Intel Xeon).", "r²SCAN single point with band energies, 2 runs (7 atoms, 64 k-points): 19 s (bands at 8 k-points) and 45 s (bands at 36 k-points) on 4 vCPUs (Intel Xeon).", "HSE06 single point (7 atoms, 32 k-points): 22 s on 16 vCPUs (Intel Xeon).", "r²SCAN+SOC single point with band energies (7 atoms, 32 k-points, with a search for the band edges over many further k-points): 74 s on 16 vCPUs (AMD EPYC).", "r²SCAN+SOC ground state and band symmetries (7 atoms, 4×4×4 k-mesh): 34 s on 16 vCPUs (AMD EPYC).", "r²SCAN+SOC single point with independent-particle optics (7 atoms, 64 k-points, 1,728-point k-mesh for the optics, 130 empty bands): 79 min on 16 vCPUs (Intel Xeon).", "r²SCAN single point with independent-particle optics (7 atoms, 64 k-points, 1,728-point k-mesh for the optics, 65 empty bands): 3.1 min on 16 vCPUs (Intel Xeon).", "r²SCAN single point with independent-particle optics (7 atoms, 108 k-points, 65 empty bands, k·p interpolation between the k-points): 5.5 min on 4 vCPUs (AMD EPYC).", "Together these used 23 vCPU-hours."]}}